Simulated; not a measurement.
{"formula": "BaSrIn2Sn2", "space_group": "P6_3/mmc", "property": "plasma frequency and Fermi velocity", "method": {"name": "r²SCAN", "program": "The DFT code and BoltzTraP2 26.3.1", "known_error": "In our tests on 28 metals, its plasma frequencies missed the measured ones by 13% in the median and were mostly too high, most of all in the magnets Fe and FeSn, at 1.7 and 2.6 times the measured."}, "notes": ["BoltzTraP2 interpolated the bands from 300 irreducible k-points. The sums over the Fermi surface are at 300 K, without spin–orbit coupling. The plasma frequency is Drude's, unscreened. All electrons are taken to have one mean free path λ, which isn't calculated. Correlations that make electrons heavier are left out."], "caution": "The crystal's structure or ground state is in some doubt; see the notes after the results.", "values": {"plasma_frequency_eV": 2.14, "rms_fermi_velocity_1e5_m_per_s": 4.49, "resistivity_times_mean_free_path_1e-16_ohm_m2": 51.3, "lowest_plasma_frequency_eV": 1.76, "highest_plasma_frequency_eV": 2.76, "resistivity_times_mean_free_path_along_best_axis_1e-16_ohm_m2": 32.7, "resistivity_times_mean_free_path_along_worst_axis_1e-16_ohm_m2": 71.6}, "structure": {"cell": {"a": 4.841, "c": 19.801}, "sites": [["Ba", "2b", 0, 0, 0.25], ["Sr", "2a", 0, 0, 0], ["In", "4f", "1/3", "2/3", 0.1472], ["Sn", "4f", "1/3", "2/3", 0.6051]], "relaxed_in": "r²SCAN", "starting_structure": "a calculated one from the Open Quantum Materials Database"}, "ground_state": {"method": "r²SCAN", "program": "dft", "energy_above_hull_meV_per_atom": 30, "magnetic_order": "none"}, "notes_on_the_results": {"notes": ["The plasma frequency is 1.76 eV in the ab plane and 2.76 along c, with a root mean square of 2.14. On their own k-mesh, these sums have 0.29 states per eV and atom at the Fermi level.", "The resistivity times λ is 71.6 × 10⁻¹⁶ Ω m² in the ab plane and 32.7 along c, with a harmonic mean of 51.3.", "The remaining notes are on the crystal's structure and ground state.", "The crystal lies 30 meV per atom above another structure of this formula, one from OQMD in space group P6_3/mmc too but with its atoms arranged differently."]}, "run_times": {"this_property": ["r²SCAN single point with band energies (12 atoms, 128 k-points, bands at 28 k-points): 23 s on 4 vCPUs (AMD EPYC).", "r²SCAN single point with band energies, 6 runs (12 atoms, 128 k-points): from 11 s (bands at 72 k-points) to 27 s (bands at 320 k-points) on 16 vCPUs (AMD EPYC), summing to 2.0 min.", "BoltzTraP2, band interpolation and Boltzmann transport, 4 runs (12 atoms): from 3 s (6 bands, 28 irreducible k-points) to 3 s (6 bands, 300 irreducible k-points) on 4 vCPUs (AMD EPYC), summing to 12 s.", "Together these used 34 vCPU-minutes."]}}